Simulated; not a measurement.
{"formula": "FeSbAs", "space_group": "P2_1/c", "property": "magnetic ground state among collinear orders", "method": {"name": "r²SCAN", "program": "dft", "known_error": "On metals of V to Ni other than oxides and halides in our tests, it told rightly whether a magnet has a net moment or is an antiferromagnet in 82 of 96, made strong magnets' net moments 14% too large on average, and gave moments to 13 of 22 that have no magnetic order. Its competing phases and elements may have used any of our builds. Put on one zero, their energies agreed within 0.13 meV per atom in nine of ten, but about one magnetic run in fifty ended in another state."}, "notes": ["The moments are spins alone, and a site's is that within a sphere whose radius is about 0.4 of its atom's shortest bond.", "The values with spin–orbit coupling rest on a further run, with no atom moved and the spins started along c. All the others leave it out.", "r²SCAN puts the magnetic metals Cr, Fe and Co too low in energy beside many of their compounds, so one that has been made can seem unstable, most of all where that element is among its competing phases.", "Plain r²SCAN's moments in the antiferromagnetic metals that we tested were about right where the measured ones are large, but 1 to 2 μB too high where those are about 2 μB or less. Plain r²SCAN also gives moments, small or large, to many metals that have no magnetic order."], "caution": "Some of these results are doubtful; see the notes after them.", "values": {"magnetic_order": "antiferromagnetic", "kind_of_order_is_decided_in_this_method": true, "net_moment_μB_per_formula_unit": 0.0, "site_moments_μB": {"Fe": [1.98, -1.98, 1.22, -1.22], "Sb": [0.03, -0.03]}, "with_spin_orbit": {"sizes_of_spin_moments_μB": {"Fe": {"from": 1.21, "to": 1.98}}}, "without_it_on_the_same_k_points": {"sizes_of_spin_moments_μB": {"Fe": {"from": 1.21, "to": 1.98}}}, "list_of_orders_from_another_structure_or_filling": [{"order": "the ground state's order (spins opposed in all of the Fe–Fe pairs at 2.96 Å, none at 3.55 Å and half at 4.32 Å)", "energy_meV_per_magnetic_atom": -53}, {"order": "spins opposed in all of the Fe–Fe pairs at 2.96 Å, none at 3.55 Å and all at 4.32 Å", "energy_meV_per_magnetic_atom": -36}, {"order": "spins opposed in all of the Fe–Fe pairs at 2.96 Å, none at 3.55 Å and none at 4.32 Å", "energy_meV_per_magnetic_atom": -30}, {"order": "spins opposed in none of the Fe–Fe pairs at 2.96 Å, none at 3.55 Å and all at 4.32 Å", "energy_meV_per_magnetic_atom": -25}, {"order": "parallel spins", "energy_meV_per_magnetic_atom": 0}]}, "structure": {"cell": {"a": 6.51, "b": 6.256, "c": 6.327, "beta": 120.96}, "sites": [["Fe", "4e", 0.2254, 0.011, 0.496], ["Sb", "4e", 0.3415, 0.6339, 0.689], ["As", "4e", 0.1507, 0.1412, 0.8059]], "relaxed_in": "r²SCAN", "starting_structure": "a calculated one from the Alexandria database"}, "ground_state": {"method": "r²SCAN", "program": "dft", "energy_above_hull_meV_per_atom": 47}, "notes_on_the_results": {"notes": ["By their coarse meshes of k-points, the list's energies can be several meV off.", "The runs in the list of orders had another structure, spin state or filling of the orbitals than the ground state, so their energies don't measure the coupling of its spins.", "Spins are opposed in all of the Fe–Fe pairs at 2.96 Å and in none at 3.55 Å. The spins form (1 1 −1) layers 1.9 to 2.3 Å apart, two up and two down.", "This is the lowest state found from 27 collinear starts. The list's distances and energies, per Fe, are from rougher runs with fewer k-points, on one structure close to the final one. With the two compared states relaxed and with the full k-points, this state lies 57 meV per Fe below parallel spins. The list leaves out further states, from +30 up.", "Parallel spins gain 21 meV per Fe by a distortion that changes the crystal's symmetry, to which an opposed order led, and the comparison allows for that.", "In its magnetic order, a distortion strains the crystal by up to 0.2% and shifts atoms by up to 0.04 Å, which is averaged out in the structure that is given."]}}